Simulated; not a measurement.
{"formula": "NaBr·2H2O", "space_group": "P2_1/c", "property": "infrared spectrum", "method": {"name": "r²SCAN+rVV10, from the harmonic vibrations at Γ and the Born charges, with the response to a field in r²SCAN", "program": "dft", "known_error": "In our tests of r²SCAN on 200 measured infrared and Raman lines of 41 crystals, half of the frequencies were within 1.6% and nine in ten within 7%, soft ones worst, but no intensity was compared with a measurement."}, "notes": ["By symmetry, the optical modes are 24Ag + 24Bg, seen in Raman spectra alone; and 23Au + 22Bu, seen in infrared spectra alone.", "Only a few kinds of bond are examined in naming a mode's motion, so it may also stretch others.", "The lines are at their harmonic, transverse frequencies. Stability away from Γ wasn't calculated. Intensities are areas, averaged over directions and for a mole of the formula as it's written. A relative one has the largest as 100, and is null where symmetry forbids the line. Brackets give the direction of the field that is absorbed. Only the main shares of the kinetic energy are given.", "Harmonic stretches of bonds to H lie several per cent above the real ones.", "The remaining notes are on the crystal's structure and ground state.", "The gap in r²SCAN+rVV10 is typically 20 to 30% too narrow, by our tests."], "caution": "Some of these results are doubtful; see the notes after them.", "structure": {"cell": {"a": 6.553, "b": 10.271, "c": 6.637, "beta": 115.31}, "sites": [["Na", "4e", 0.0099, 0.1674, 0.4533], ["O", "4e", 0.2073, 0.6851, 0.8303], ["O", "4e", 0.2211, 0.0115, 0.7234], ["H", "4e", 0.2183, 0.5969, 0.7807], ["H", "4e", 0.2434, 0.0405, 0.8714], ["H", "4e", 0.3609, 0.7036, 0.9373], ["H", "4e", 0.3707, 0.5135, 0.2392], ["Br", "4e", 0.2948, 0.1195, 0.2182]], "relaxed_in": "r²SCAN+rVV10", "starting_structure": "a calculated one from the Materials Project"}, "values": {"infrared_active_lines": 45, "strongest_line_cm-1": 3505, "its_intensity_km_per_mol": 774, "total_intensity_km_per_mol": 4821, "highest_polar_longitudinal_frequency_cm-1": 3687, "lines": [{"frequency_cm-1": 46, "symmetry": "Ag", "relative_intensity": null, "raman_active": true, "kinetic_energy": "Br 70%, O 19%"}, {"frequency_cm-1": 46, "symmetry": "Au (∥ b)", "relative_intensity": 0, "raman_active": false, "kinetic_energy": "Br 65%, O 20%"}, {"frequency_cm-1": 52, "symmetry": "Bg", "relative_intensity": null, "raman_active": true, "kinetic_energy": "Br 91%"}, {"frequency_cm-1": 57, "symmetry": "Bu (⊥ b)", "relative_intensity": 0, "raman_active": false, "kinetic_energy": "Br 72%, O 19%"}, {"frequency_cm-1": 63, "symmetry": "Ag", "relative_intensity": null, "raman_active": true, "kinetic_energy": "Br 79%"}, {"frequency_cm-1": 63, "symmetry": "Au (∥ b)", "relative_intensity": 0, "raman_active": false, "kinetic_energy": "Br 86%"}, {"frequency_cm-1": 68, "symmetry": "Bg", "relative_intensity": null, "raman_active": true, "kinetic_energy": "Br 71%, Na 16%"}, {"frequency_cm-1": 68, "symmetry": "Ag", "relative_intensity": null, "raman_active": true, "kinetic_energy": "Br 62%, Na 20%, O 16%"}, {"frequency_cm-1": 90, "symmetry": "Bg", "relative_intensity": null, "raman_active": true, "kinetic_energy": "Br 89%"}, {"frequency_cm-1": 94, "symmetry": "Ag", "relative_intensity": null, "raman_active": true, "kinetic_energy": "O 36%, Br 30%, Na 29%"}, {"frequency_cm-1": 95, "symmetry": "Au (∥ b)", "relative_intensity": 1, "raman_active": false, "kinetic_energy": "Na 33%, O 32%, Br 30%"}, {"frequency_cm-1": 97, "symmetry": "Bu (⊥ b)", "relative_intensity": 2, "raman_active": false, "kinetic_energy": "O 34%, Na 32%, Br 30%"}, {"frequency_cm-1": 99, "symmetry": "Bg", "relative_intensity": null, "raman_active": true, "kinetic_energy": "O 42%, Na 32%, Br 20%"}, {"frequency_cm-1": 112, "symmetry": "Au (∥ b)", "relative_intensity": 0, "raman_active": false, "kinetic_energy": "Na 40%, O 35%, Br 21%"}, {"frequency_cm-1": 113, "symmetry": "Ag", "relative_intensity": null, "raman_active": true, "kinetic_energy": "O 35%, Br 32%, Na 30%"}, {"frequency_cm-1": 113, "symmetry": "Bu (⊥ b)", "relative_intensity": 2, "raman_active": false, "kinetic_energy": "O 39%, Na 39%, Br 18%"}, {"frequency_cm-1": 125, "symmetry": "Bg", "relative_intensity": null, "raman_active": true, "kinetic_energy": "O 59%, Na 31%", "motion": "shifts H₂O groups"}, {"frequency_cm-1": 128, "symmetry": "Bu (⊥ b)", "relative_intensity": 4, "raman_active": false, "kinetic_energy": "Na 37%, Br 36%, O 24%"}, {"frequency_cm-1": 131, "symmetry": "Au (∥ b)", "relative_intensity": 0, "raman_active": false, "kinetic_energy": "O 54%, Na 33%", "motion": "shifts H₂O groups"}, {"frequency_cm-1": 140, "symmetry": "Ag", "relative_intensity": null, "raman_active": true, "kinetic_energy": "O 67%, Na 16%", "motion": "shifts H₂O groups"}, {"frequency_cm-1": 149, "symmetry": "Bg", "relative_intensity": null, "raman_active": true, "kinetic_energy": "O 61%, Na 22%", "motion": "shifts H₂O groups"}, {"frequency_cm-1": 155, "symmetry": "Bu (⊥ b)", "relative_intensity": 0, "raman_active": false, "kinetic_energy": "O 73%", "motion": "shifts H₂O groups"}, {"frequency_cm-1": 156, "symmetry": "Ag", "relative_intensity": null, "raman_active": true, "kinetic_energy": "O 58%, Na 29%", "motion": "shifts H₂O groups"}, {"frequency_cm-1": 158, "symmetry": "Bg", "relative_intensity": null, "raman_active": true, "kinetic_energy": "O 56%, Na 33%", "motion": "shifts H₂O groups"}, {"frequency_cm-1": 159, "symmetry": "Au (∥ b)", "relative_intensity": 0, "raman_active": false, "kinetic_energy": "O 66%", "motion": "shifts H₂O groups"}, {"frequency_cm-1": 175, "symmetry": "Ag", "relative_intensity": null, "raman_active": true, "kinetic_energy": "O 64%, Na 21%", "motion": "shifts H₂O groups"}, {"frequency_cm-1": 178, "symmetry": "Bg", "relative_intensity": null, "raman_active": true, "kinetic_energy": "O 70%", "motion": "shifts H₂O groups"}, {"frequency_cm-1": 187, "symmetry": "Au (∥ b)", "relative_intensity": 4, "raman_active": false, "kinetic_energy": "O 66%", "motion": "shifts H₂O groups"}, {"frequency_cm-1": 193, "symmetry": "Bu (⊥ b)", "relative_intensity": 2, "raman_active": false, "kinetic_energy": "O 69%", "motion": "shifts H₂O groups"}, {"frequency_cm-1": 198, "symmetry": "Bu (⊥ b)", "relative_intensity": 2, "raman_active": false, "kinetic_energy": "O 65%, Na 27%", "motion": "shifts H₂O groups"}, {"frequency_cm-1": 205, "symmetry": "Ag", "relative_intensity": null, "raman_active": true, "kinetic_energy": "O 54%, Na 38%", "motion": "shifts H₂O groups"}, {"frequency_cm-1": 206, "symmetry": "Bg", "relative_intensity": null, "raman_active": true, "kinetic_energy": "O 49%, Na 45%"}, {"frequency_cm-1": 208, "symmetry": "Au (∥ b)", "relative_intensity": 1, "raman_active": false, "kinetic_energy": "Na 53%, O 42%"}, {"frequency_cm-1": 214, "symmetry": "Bg", "relative_intensity": null, "raman_active": true, "kinetic_energy": "O 61%, Na 30%", "motion": "shifts H₂O groups"}, {"frequency_cm-1": 218, "symmetry": "Au (∥ b)", "relative_intensity": 0, "raman_active": false, "kinetic_energy": "O 84%", "motion": "shifts H₂O groups"}, {"frequency_cm-1": 220, "symmetry": "Ag", "relative_intensity": null, "raman_active": true, "kinetic_energy": "O 64%, Na 24%", "motion": "shifts H₂O groups"}, {"frequency_cm-1": 221, "symmetry": "Bu (⊥ b)", "relative_intensity": 3, "raman_active": false, "kinetic_energy": "O 64%, Na 27%", "motion": "shifts H₂O groups"}, {"frequency_cm-1": 249, "symmetry": "Au (∥ b)", "relative_intensity": 1, "raman_active": false, "kinetic_energy": "O 51%, Na 41%", "motion": "shifts H₂O groups"}, {"frequency_cm-1": 251, "symmetry": "Bu (⊥ b)", "relative_intensity": 1, "raman_active": false, "kinetic_energy": "O 51%, Na 42%", "motion": "shifts H₂O groups"}, {"frequency_cm-1": 253, "symmetry": "Bg", "relative_intensity": null, "raman_active": true, "kinetic_energy": "O 66%, Na 26%", "motion": "shifts H₂O groups"}, {"frequency_cm-1": 254, "symmetry": "Ag", "relative_intensity": null, "raman_active": true, "kinetic_energy": "O 60%, Na 32%", "motion": "shifts H₂O groups"}, {"frequency_cm-1": 278, "symmetry": "Au (∥ b)", "relative_intensity": 0, "raman_active": false, "kinetic_energy": "Na 47%, O 47%"}, {"frequency_cm-1": 278, "symmetry": "Bu (⊥ b)", "relative_intensity": 1, "raman_active": false, "kinetic_energy": "O 46%, Na 45%"}, {"frequency_cm-1": 279, "symmetry": "Ag", "relative_intensity": null, "raman_active": true, "kinetic_energy": "O 53%, Na 39%", "motion": "shifts H₂O groups"}, {"frequency_cm-1": 282, "symmetry": "Bg", "relative_intensity": null, "raman_active": true, "kinetic_energy": "O 45%, Na 43%"}, {"frequency_cm-1": 402, "symmetry": "Bu (⊥ b)", "relative_intensity": 11, "raman_active": false, "kinetic_energy": "H 90%", "motion": "turns H₂O groups"}, {"frequency_cm-1": 403, "symmetry": "Ag", "relative_intensity": null, "raman_active": true, "kinetic_energy": "H 93%", "motion": "turns H₂O groups"}, {"frequency_cm-1": 415, "symmetry": "Au (∥ b)", "relative_intensity": 21, "raman_active": false, "kinetic_energy": "H 89%", "motion": "turns H₂O groups"}, {"frequency_cm-1": 432, "symmetry": "Bg", "relative_intensity": null, "raman_active": true, "kinetic_energy": "H 89%", "motion": "turns H₂O groups"}, {"frequency_cm-1": 438, "symmetry": "Ag", "relative_intensity": null, "raman_active": true, "kinetic_energy": "H 94%", "motion": "turns H₂O groups"}, {"frequency_cm-1": 465, "symmetry": "Bg", "relative_intensity": null, "raman_active": true, "kinetic_energy": "H 96%", "motion": "turns H₂O groups"}, {"frequency_cm-1": 469, "symmetry": "Bu (⊥ b)", "relative_intensity": 20, "raman_active": false, "kinetic_energy": "H 93%", "motion": "turns H₂O groups"}, {"frequency_cm-1": 481, "symmetry": "Au (∥ b)", "relative_intensity": 3, "raman_active": false, "kinetic_energy": "H 96%", "motion": "turns H₂O groups"}, {"frequency_cm-1": 497, "symmetry": "Ag", "relative_intensity": null, "raman_active": true, "kinetic_energy": "H 94%", "motion": "turns H₂O groups"}, {"frequency_cm-1": 503, "symmetry": "Bu (⊥ b)", "relative_intensity": 19, "raman_active": false, "kinetic_energy": "H 93%", "motion": "turns H₂O groups"}, {"frequency_cm-1": 506, "symmetry": "Bg", "relative_intensity": null, "raman_active": true, "kinetic_energy": "H 92%", "motion": "turns H₂O groups"}, {"frequency_cm-1": 515, "symmetry": "Au (∥ b)", "relative_intensity": 1, "raman_active": false, "kinetic_energy": "H 95%", "motion": "turns H₂O groups"}, {"frequency_cm-1": 545, "symmetry": "Bu (⊥ b)", "relative_intensity": 3, "raman_active": false, "kinetic_energy": "H 99%", "motion": "turns H₂O groups"}, {"frequency_cm-1": 548, "symmetry": "Ag", "relative_intensity": null, "raman_active": true, "kinetic_energy": "H 98%", "motion": "turns H₂O groups"}, {"frequency_cm-1": 555, "symmetry": "Bg", "relative_intensity": null, "raman_active": true, "kinetic_energy": "H 99%", "motion": "turns H₂O groups"}, {"frequency_cm-1": 567, "symmetry": "Ag", "relative_intensity": null, "raman_active": true, "kinetic_energy": "H 92%", "motion": "turns H₂O groups"}, {"frequency_cm-1": 571, "symmetry": "Au (∥ b)", "relative_intensity": 1, "raman_active": false, "kinetic_energy": "H 96%", "motion": "turns H₂O groups"}, {"frequency_cm-1": 592, "symmetry": "Bg", "relative_intensity": null, "raman_active": true, "kinetic_energy": "H 94%", "motion": "turns H₂O groups"}, {"frequency_cm-1": 609, "symmetry": "Bu (⊥ b)", "relative_intensity": 2, "raman_active": false, "kinetic_energy": "H 92%", "motion": "turns H₂O groups"}, {"frequency_cm-1": 611, "symmetry": "Au (∥ b)", "relative_intensity": 11, "raman_active": false, "kinetic_energy": "H 92%", "motion": "turns H₂O groups"}, {"frequency_cm-1": 640, "symmetry": "Ag", "relative_intensity": null, "raman_active": true, "kinetic_energy": "H 95%", "motion": "turns H₂O groups"}, {"frequency_cm-1": 651, "symmetry": "Au (∥ b)", "relative_intensity": 14, "raman_active": false, "kinetic_energy": "H 93%", "motion": "turns H₂O groups"}, {"frequency_cm-1": 657, "symmetry": "Bg", "relative_intensity": null, "raman_active": true, "kinetic_energy": "H 92%", "motion": "turns H₂O groups"}, {"frequency_cm-1": 666, "symmetry": "Bu (⊥ b)", "relative_intensity": 4, "raman_active": false, "kinetic_energy": "H 94%", "motion": "turns H₂O groups"}, {"frequency_cm-1": 1613, "symmetry": "Bu (⊥ b)", "relative_intensity": 14, "raman_active": false, "kinetic_energy": "H 93%", "motion": "bends H₂O groups"}, {"frequency_cm-1": 1613, "symmetry": "Au (∥ b)", "relative_intensity": 1, "raman_active": false, "kinetic_energy": "H 93%", "motion": "bends H₂O groups"}, {"frequency_cm-1": 1642, "symmetry": "Bu (⊥ b)", "relative_intensity": 8, "raman_active": false, "kinetic_energy": "H 93%", "motion": "bends H₂O groups"}, {"frequency_cm-1": 1643, "symmetry": "Ag", "relative_intensity": null, "raman_active": true, "kinetic_energy": "H 93%", "motion": "bends H₂O groups"}, {"frequency_cm-1": 1644, "symmetry": "Bg", "relative_intensity": null, "raman_active": true, "kinetic_energy": "H 93%", "motion": "bends H₂O groups"}, {"frequency_cm-1": 1645, "symmetry": "Au (∥ b)", "relative_intensity": 7, "raman_active": false, "kinetic_energy": "H 93%", "motion": "bends H₂O groups"}, {"frequency_cm-1": 1655, "symmetry": "Ag", "relative_intensity": null, "raman_active": true, "kinetic_energy": "H 93%", "motion": "bends H₂O groups"}, {"frequency_cm-1": 1659, "symmetry": "Bg", "relative_intensity": null, "raman_active": true, "kinetic_energy": "H 93%", "motion": "bends H₂O groups"}, {"frequency_cm-1": 3503, "symmetry": "Ag", "relative_intensity": null, "raman_active": true, "kinetic_energy": "H 95%", "motion": "stretches O–H"}, {"frequency_cm-1": 3504, "symmetry": "Au (∥ b)", "relative_intensity": 43, "raman_active": false, "kinetic_energy": "H 95%", "motion": "stretches O–H"}, {"frequency_cm-1": 3505, "symmetry": "Bu (⊥ b)", "relative_intensity": 100, "raman_active": false, "kinetic_energy": "H 96%", "motion": "stretches O–H symmetrically"}, {"frequency_cm-1": 3505, "symmetry": "Bg", "relative_intensity": null, "raman_active": true, "kinetic_energy": "H 95%", "motion": "stretches O–H"}, {"frequency_cm-1": 3510, "symmetry": "Au (∥ b)", "relative_intensity": 41, "raman_active": false, "kinetic_energy": "H 96%", "motion": "stretches O–H symmetrically"}, {"frequency_cm-1": 3524, "symmetry": "Bu (⊥ b)", "relative_intensity": 56, "raman_active": false, "kinetic_energy": "H 95%", "motion": "stretches O–H"}, {"frequency_cm-1": 3525, "symmetry": "Ag", "relative_intensity": null, "raman_active": true, "kinetic_energy": "H 95%", "motion": "stretches O–H"}, {"frequency_cm-1": 3526, "symmetry": "Bg", "relative_intensity": null, "raman_active": true, "kinetic_energy": "H 95%", "motion": "stretches O–H"}, {"frequency_cm-1": 3557, "symmetry": "Ag", "relative_intensity": null, "raman_active": true, "kinetic_energy": "H 93%", "motion": "stretches O–H antisymmetrically"}, {"frequency_cm-1": 3558, "symmetry": "Bg", "relative_intensity": null, "raman_active": true, "kinetic_energy": "H 93%", "motion": "stretches O–H"}, {"frequency_cm-1": 3578, "symmetry": "Au (∥ b)", "relative_intensity": 55, "raman_active": false, "kinetic_energy": "H 93%", "motion": "stretches O–H antisymmetrically"}, {"frequency_cm-1": 3593, "symmetry": "Bu (⊥ b)", "relative_intensity": 92, "raman_active": false, "kinetic_energy": "H 93%", "motion": "stretches O–H"}, {"frequency_cm-1": 3660, "symmetry": "Bg", "relative_intensity": null, "raman_active": true, "kinetic_energy": "H 94%", "motion": "stretches O–H"}, {"frequency_cm-1": 3662, "symmetry": "Ag", "relative_intensity": null, "raman_active": true, "kinetic_energy": "H 94%", "motion": "stretches O–H"}, {"frequency_cm-1": 3668, "symmetry": "Au (∥ b)", "relative_intensity": 10, "raman_active": false, "kinetic_energy": "H 94%", "motion": "stretches O–H"}, {"frequency_cm-1": 3673, "symmetry": "Bu (⊥ b)", "relative_intensity": 59, "raman_active": false, "kinetic_energy": "H 94%", "motion": "stretches O–H"}]}, "ground_state": {"method": "r²SCAN+rVV10", "program": "dft", "energy_above_hull_meV_per_atom": 0, "magnetic_order": "none"}, "notes_on_the_results": {"notes": ["The second strongest line, at 3593 cm⁻¹, is 92% as strong as the strongest, so a small error could make them change places.", "The Born charges, as means over directions and each element's atoms, are 1.09 for Na, −1.04 for O, 0.51 for H and −1.07 for Br. A line's dipole needn't follow from the mean Born charges, since their principal values run from −1.44 to −0.80 for O and from 0.22 to 1.06 for H."]}, "run_times": {"this_property": ["r²SCAN+rVV10 finite-difference Γ-point phonons with their ground state (32 atoms, 24 k-points): 2.5 min on 16 vCPUs (AMD EPYC).", "r²SCAN DFPT permittivity and Born charges with their ground state (32 atoms, 24 k-points, further k-points of its own for the field's response): 20 s on 16 vCPUs (AMD EPYC).", "Together these used 45 vCPU-minutes."]}}